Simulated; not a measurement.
{"formula": "CoGaTeO6", "space_group": "C2/c", "property": "Bader charges", "method": {"name": "r²SCAN+U (U = 2.3 eV on Co), with Bader's analysis of the density", "program": "our DFT code", "known_error": "In our tests on over 100 crystals, our DFT code's and VASP's mean charges of an element differed by 0.01 e in the median, and by about 0.3 e at most, in perchlorates, where our DFT code's match a calculation with all the electrons."}, "notes": ["A Bader charge is not an oxidation state: in a salt it's usually smaller, and in an alloy it also counts how the atoms share the space.", "Our own script averages the atoms' charges, and gives any maximum of the density on a bond between two like atoms of a non-metal or metalloid to those atoms.", "The values leave out spin–orbit coupling.", "The remaining notes are on the crystal's structure and ground state.", "The crystal's structure is within 0.1 Å of space group P-31c.", "In our tests on oxides, the gap in r²SCAN with a U missed measured ones by 0.5 eV on average, and was about as often too wide as too narrow.", "r²SCAN+U can choose the wrong magnetic order, or give one to a crystal that really has none.", "With a U, an order of the d orbitals can distort a crystal far more than it really does."], "caution": "The crystal's structure or ground state is in some doubt; see the notes after the results.", "values": {"mean_charges_e": {"Co": 1.83, "Ga": 2.02, "Te": 3.43, "O": -1.21}, "mean_basin_volumes_Å3": {"Co": 8.1, "Ga": 6.8, "Te": 8.4, "O": 11.8}}, "structure": {"cell": {"a": 4.971, "b": 8.689, "c": 8.707, "beta": 90.25}, "sites": [["Co", "4a", 0, 0, 0], ["Ga", "4e", 0, 0.3334, 0.25], ["Te", "4e", 0, 0.6663, 0.25], ["O", "8f", 0.1596, 0.4971, 0.8708], ["O", "8f", 0.1657, 0.1729, 0.8703], ["O", "8f", 0.1767, 0.1696, 0.3702]], "relaxed_in": "r²SCAN+U (U = 2.3 eV on Co)", "starting_structure": "a calculated one from the Alexandria database"}, "ground_state": {"method": "r²SCAN+U", "program": "our DFT code", "energy_above_hull_meV_per_atom": 108, "magnetic_order": "antiferromagnetic", "kind_of_order_is_decided_in_this_method": false}, "notes_on_the_results": {"notes": ["The remaining notes are on the crystal's structure and ground state.", "The crystal's relaxation began in space group P-31c with 18 atoms in the primitive cell, and didn't keep that symmetry.", "Another structure of this formula, one built by analogy with a form of GaCrTeO₆, in space group P4_2nm, lies 107 meV per atom below the crystal."]}, "run_times": {"this_property": ["Our DFT code, r²SCAN+U single point with Bader charges (18 atoms, 245 k-points, spin-polarised): 63 s on 16 vCPUs (AMD EPYC)."]}}